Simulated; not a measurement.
{"formula": "YCoGe2", "space_group": "Immm", "property": "plasma frequency and Fermi velocity", "method": {"name": "r²SCAN", "program": "The DFT code and BoltzTraP2 26.3.1", "known_error": "In our tests on 28 metals, its plasma frequencies missed the measured ones by 13% in the median and were mostly too high, most of all in the magnets Fe and FeSn, at 1.7 and 2.6 times the measured."}, "notes": ["BoltzTraP2 interpolated the bands from 920 irreducible k-points. The sums over the Fermi surface are at 300 K, without spin–orbit coupling. The plasma frequency is Drude's, unscreened. All electrons are taken to have one mean free path λ, which isn't calculated. Correlations that make electrons heavier are left out.", "The remaining notes are on the crystal's structure and ground state.", "r²SCAN puts the magnetic metals Cr, Fe and Co too low in energy beside many of their compounds, so one that has been made can seem unstable, most of all where that element is among its competing phases."], "values": {"plasma_frequency_eV": 2.81, "rms_fermi_velocity_1e5_m_per_s": 3.95, "resistivity_times_mean_free_path_1e-16_ohm_m2": 25.9, "lowest_plasma_frequency_eV": 1.57, "highest_plasma_frequency_eV": 4.2, "resistivity_times_mean_free_path_along_best_axis_1e-16_ohm_m2": 11.9, "resistivity_times_mean_free_path_along_worst_axis_1e-16_ohm_m2": 72.7}, "structure": {"cell": {"a": 4.146, "b": 8.587, "c": 15.566}, "sites": [["Y", "4g", 0, 0.2383, 0], ["Y", "4i", 0, 0, 0.2082], ["Co", "8l", 0, 0.2484, 0.3532], ["Ge", "4i", 0, 0, 0.4163], ["Ge", "4j", 0.5, 0, 0.0794], ["Ge", "8l", 0, 0.3392, 0.196]], "relaxed_in": "r²SCAN", "starting_structure": "a calculated one from the Open Quantum Materials Database"}, "ground_state": {"method": "r²SCAN", "program": "dft", "energy_above_hull_meV_per_atom": 16, "magnetic_order": "none"}, "notes_on_the_results": {"notes": ["The plasma frequency is 4.20 eV along a, 1.88 along c and 1.57 along b, with a root mean square of 2.81. On their own k-mesh, these sums have 0.33 states per eV and atom at the Fermi level.", "The resistivity times λ is 11.9 × 10⁻¹⁶ Ω m² along a, 54.9 along c and 72.7 along b, with a harmonic mean of 25.9.", "The remaining notes are on the crystal's structure and ground state.", "Another structure of this formula, one from the Materials Project in space group Cmcm, lies 8 meV per atom below the crystal."]}, "run_times": {"this_property": ["r²SCAN single point with band energies, 7 runs (16 atoms, 192 k-points): from 12 s (bands at 60 k-points) to 46 s (bands at 920 k-points) on 16 vCPUs (AMD EPYC), summing to 3.3 min.", "BoltzTraP2, band interpolation and Boltzmann transport, 4 runs (16 atoms, 8 bands): from 3 s (60 irreducible k-points) to 8 s (920 irreducible k-points) on 4 vCPUs (AMD EPYC), summing to 20 s.", "Together these used 54 vCPU-minutes."]}}